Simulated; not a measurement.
{"formula": "MgHf2Rh2", "space_group": "P4/mbm", "property": "Bader charges", "method": {"name": "r²SCAN, with Bader's analysis of the density", "program": "our DFT code", "known_error": "In our tests on over 100 crystals, our DFT code's and VASP's mean charges of an element differed by 0.01 e in the median, and by about 0.3 e at most, in perchlorates, where our DFT code's match a calculation with all the electrons."}, "notes": ["A Bader charge is not an oxidation state: in a salt it's usually smaller, and in an alloy it also counts how the atoms share the space.", "Our own script averages the atoms' charges, and gives any maximum of the density on a bond between two like atoms of a non-metal or metalloid to those atoms.", "Electrons between the atoms, as in an electride, count as an atom's unless the density has a maximum there.", "The values leave out spin–orbit coupling."], "structure": {"cell": {"a": 7.664, "c": 3.131}, "sites": [["Mg", "2a", 0, 0, 0], ["Hf", "4h", 0.1557, 0.6557, 0.5], ["Rh", "4g", 0.3603, 0.8603, 0]], "relaxed_in": "r²SCAN", "starting_structure": "a calculated one from the Alexandria database"}, "values": {"mean_charges_e": {"Mg": 1.45, "Hf": 1.5, "Rh": -2.22}, "mean_basin_volumes_Å3": {"Mg": 7.5, "Hf": 14.9, "Rh": 27.3}}, "ground_state": {"method": "r²SCAN", "program": "our DFT code", "energy_above_hull_meV_per_atom": 61, "magnetic_order": "none"}, "run_times": {"this_property": ["Our DFT code, r²SCAN single point with Bader charges (10 atoms, 500 k-points): 22 s on 4 vCPUs (AMD EPYC)."]}}